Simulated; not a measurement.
{"formula": "Y2Ir3AlSi4", "space_group": "P-4m2", "property": "Bader charges", "method": {"name": "r²SCAN, with Bader's analysis of the density", "program": "our DFT code", "known_error": "In our tests on over 100 crystals, our DFT code's and VASP's mean charges of an element differed by 0.01 e in the median, and by about 0.3 e at most, in perchlorates, where our DFT code's match a calculation with all the electrons."}, "notes": ["Sites are numbered by element in the order of the structure's list, and are given only where an element's atoms differ by 0.05 e or more.", "A Bader charge is not an oxidation state: in a salt it's usually smaller, and in an alloy it also counts how the atoms share the space.", "Our own script averages the atoms' charges, and gives any maximum of the density on a bond between two like atoms of a non-metal or metalloid to those atoms.", "Electrons between the atoms, as in an electride, count as an atom's unless the density has a maximum there.", "The values leave out spin–orbit coupling."], "values": {"mean_charges_e": {"Y": 1.78, "Ir": -2.4, "Al": 1.9, "Si": 0.43}, "charges_of_unlike_sites_e": {"Ir1": -1.9, "Ir2": -2.64, "Si1": 1.34, "Si2": 1.27, "Si3": -0.44}, "mean_basin_volumes_Å3": {"Y": 14.5, "Ir": 25.7, "Al": 6.8, "Si": 13.8}}, "structure": {"cell": {"a": 4.051, "c": 10.249}, "sites": [["Y", "2g", 0, 0.5, 0.2554], ["Ir", "1a", 0, 0, 0], ["Ir", "2g", 0, 0.5, 0.6248], ["Al", "1b", 0.5, 0.5, 0], ["Si", "1c", 0.5, 0.5, 0.5], ["Si", "1d", 0, 0, 0.5], ["Si", "2g", 0, 0.5, 0.8552]], "relaxed_in": "r²SCAN", "starting_structure": "a calculated one from the Alexandria database"}, "ground_state": {"method": "r²SCAN", "program": "our DFT code", "energy_above_hull_meV_per_atom": 62, "magnetic_order": "none"}, "run_times": {"this_property": ["Our DFT code, r²SCAN single point with Bader charges (10 atoms, 576 k-points): 33 s on 4 vCPUs (AMD EPYC)."]}}